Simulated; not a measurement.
{"formula": "AgCd2InS4", "space_group": "I-42m", "property": "spin–orbit splittings at the band edges", "method": {"name": "r²SCAN with spin–orbit coupling", "program": "dft", "known_error": "In our tests on 11 semiconductors with no atom heavier than tellurium, r²SCAN's split-off energies were typically 5% under the measured ones (in Carrier and Wei, arXiv:cond-mat/0403409), while its gaps are usually too narrow, and its spin splittings have had only one test against measurement (Sakano et al., arXiv:1205.3005)."}, "notes": ["The bands, and so the gap, were made self-consistent with spin–orbit coupling, with no atom moved.", "The remaining notes are on the crystal's structure and ground state.", "r²SCAN+rVV10 puts Cu's and Ag's filled d levels too high, so such a compound's gap is typically 0.6 to 1.1 eV too narrow, and can close."], "values": {"r²SCAN_gap_without_the_coupling_eV": 1.13, "r²SCAN_gap_with_the_coupling_eV": 1.12, "valence_top_at": "Γ", "conduction_bottom_at": "Γ", "valence_spin_splitting_meV": 1, "valence_spin_splitting_coefficient_α_eV_Å": 0.05, "conduction_spin_splitting_meV": 0, "conduction_spin_splitting_coefficient_α_eV_Å": "under 0.05"}, "structure": {"cell": {"a": 5.868, "c": 11.449}, "sites": [["Ag", "2a", 0, 0, 0], ["Cd", "4d", 0, 0.5, 0.25], ["In", "2b", 0, 0, 0.5], ["S", "8i", 0.2444, 0.2444, 0.377]], "relaxed_in": "r²SCAN+rVV10", "starting_structure": "a calculated one from the Alexandria database"}, "ground_state": {"method": "r²SCAN+rVV10", "program": "dft", "energy_above_hull_meV_per_atom": 5, "magnetic_order": "none"}, "notes_on_the_results": {"notes": ["Without the coupling, the valence edge at Γ has three levels within 124 meV. With it, the second pair of levels there lies 120 meV lower than the first, and the third 134 meV lower. The closest fit to one threefold level has a split-off energy of 24 meV. That doesn't count as a value, since unrelated levels can fit so small an energy by chance.", "Without the coupling, the conduction edge isn't a threefold level that lies clear of the other bands, so it gets no split-off energy.", "Spins at the valence edge: the band's two branches lie within 1 meV of each other. Near Γ they part by 2αk, with a linear coefficient α of 0.05 eV Å across [0 0 1] and next to nothing along it. The spins turn the opposite way to k as k goes round the point, in Dresselhaus's pattern. Their component along any one axis makes up at most 50% of their squared length, with each direction of k weighted by its splitting squared.", "Spins at the conduction edge: the band's two branches lie within 1 meV of each other. Near Γ they have no splitting that is linear in k, or one with a coefficient under 0.05 eV Å."]}, "run_times": {"this_property": ["r²SCAN single point, 2 runs (8 atoms): 6 s (75 k-points) and 9 s (200 k-points) on 4 vCPUs (AMD EPYC).", "r²SCAN single point with band energies, 2 runs (8 atoms, 75 k-points): 11 s (bands at 3 k-points) and 12 s (bands at 49 k-points) on 4 vCPUs (AMD EPYC).", "r²SCAN+SOC single point with band energies (8 atoms, 75 k-points, with a search for the band edges): 50 s on 16 vCPUs (Intel Xeon).", "Together these used 16 vCPU-minutes."]}}